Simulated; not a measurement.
{"subject": "A step of wet etching: the Sn–N bond of SnF₃–NHSn(OH)₃, attacked in water by HF₂⁻, with 3 further water molecules", "context": "The cluster is a free molecule that stands for one site of the oxidised surface of a nitride of Sn, with no lattice to hold it. A metal starts with at most four neighbours here, fewer than it has in many solids, and so may react far more easily than its film. Its levels include its uptake of water, which is taken to be fast, so they aren't like for like with a nonmetal's. It can take up only the case's own few waters, which it shares with any second metal, so it may still have too few. The etchant is met in buffered and dilute HF. Clusters and etchants are crossed systematically, so this needn't be a workable etch, and one step's rate isn't a film's etch rate.", "cluster_smiles": "[OH][Sn]([OH])([OH])[NH:2][Sn:1]([F])([F])[F]", "etchant_smiles": "[F-:3].F", "numbered_atoms": "1 is the centre, 2 leaves it, and 3 or an atom like it attacks. Protons on N, O, S and halogens are free to move, so the names are of the starting forms.", "total_charge": -1, "method": {"search": "A learned potential (OrbMol-v2), with a correction for the solvent that we fitted to DFT, searched at random for the complexes, intermediates and saddles, with protons passing directly or by way of the other molecules. It kept only paths on which the named etchant breaks the named bond, though a water may bind the centre too, and which leave the cluster's other bonds whole. So an attack by another of the molecules, on another bond or on a capping group may be faster. It also left out structures with a further bridge to a metal, which can be much lower. Most of that search ran on a quicker network that we taught to copy the potential, which then refined the lowest. A second search tried more of the waters on each metal, and other ways of sharing them and their protons, at the minima and saddles of the likelier paths, and a third did so again at those that then seemed to decide the barrier. DFT converged those that seemed clearly lower, and ωB97M-V chose among them. B3LYP-D4 binds each of a metal's ligands about 10 kJ/mol more weakly than ωB97M-V. That, and its liking for H₃O⁺, were then allowed for in choosing those forms, the paths and the side wells. All structures are closed shells, so no path by way of radicals, or of the solid's own electrons and holes, was searched.", "structures_and_vibrations": "B3LYP-D4 in PySCF, in a C-PCM continuum of water with SMD's radii (but at least 2 Å for metals), then converged the lowest candidates, followed each saddle downhill to both its ends by relaxations in short steps, and gave the vibrations, by differences of its forces. Its basis is def2-SVP on H to F, and def2-TZVP on heavier atoms without the main groups' f functions, with diffuse functions on N, chalcogens and halogens. Every structure, vibration and energy here is from DFT or beyond. ", "energies": "Final energies are single points by PySCF, in the def2-TZVPD basis with density fitting, in SMD's continuum of water at 25 °C, with SMD18's radii for Br and I and at least 2 Å for each metal. Elements past Kr have def2's scalar-relativistic core potentials, and there is no other relativity, no spin–orbit coupling and no counterpoise correction. The second continuum is C-PCM, with 1.2 times the van der Waals radii (1.32 Å for H, and at least 2.4 Å for metals) and no surface tensions. The values in a vacuum are on the same structures. There most ions with two or more negative charges don't bind their last electrons, which only the basis holds in. CCSD(T) is a composite estimate of its basis limit in a vacuum, with ωB97M-V's solvation energy added: Hartree–Fock in quadruple zeta, MP2's correlation extrapolated from triple and quadruple zeta (both by PySCF), and Psi4's DLPNO-CCSD(T) less its local MP2 in triple zeta, with its normal cut-offs, but for a tight one on pairs and looser ones on triples. The bases are jun-cc-pV(n+d)Z for H, B to F and Al to Cl, cc-pwCVnZ for the d block, and aug-cc-pwCVnZ less its highest diffuse shell for the heavier p block, with core potentials from Cu on. The d block's outer cores and the heavier p block's d shells are correlated, and other cores are frozen. On 14 small reactions of ours, the local approximation was 0.014 eV (0.6% of their mean size) from canonical CCSD(T) on average, and at most 0.04 eV (3%), and bound every complex a little too weakly.", "charges_and_bond_orders": "Charges, Wiberg's bond orders (both in intrinsic atomic orbitals) and frontier levels are ωB97M-V's in SMD. Atoms are numbered by their lines in that point's own structure, and angles are in degrees.", "free_energies": "A free energy adds to each method's energy the zero-point and thermal terms of a rigid rotor and harmonic oscillator, with Grimme's free-rotor entropy for soft modes, at 1 mol/L. Each state is the lowest arrangement that was found for it, with no symmetry number or entropy of conformers, so values are for one bond. Changes of conformer and of hydrogen bonds, the moves of protons away from an intermediate's centre or within the reactants' and products' complexes, and a metal's uptake of water are all taken to be fast.", "barriers_and_rates": "The barrier is the largest rise in free energy along the path, from the separate reactants, their complex, or any intermediate that is reached before that rise's top. B3LYP-D4, with estimated thermal terms, judges which minima off the path are so reached. But where such a minimum seemed deep enough to raise the barrier, and its way in lay within about 30 kJ/mol of that top, ωB97M-V at 25 °C settles it for all methods. Every method's barrier is along the path that is lowest by ωB97M-V, which needn't be its own lowest. Rates are Eyring's, with no tunnelling or recrossing. The continuum is that of pure water at 25 °C at every temperature, which is a rough stand-in for a hot or concentrated bath, and its own entropy is counted in the energy. Bringing molecules together costs a gas's entropy here, so a barrier from the separate reactants probably grows too fast with temperature, by roughly 15 kJ/mol in 100 K, and these rates give no reliable activation energy."}, "known_errors": "These calculations missed their check against measurements, in every method. On 31 measured rates of molecules in water, ωB97M-V's barriers are 13 kJ/mol (17%) off on average, which is over a hundredfold in rate. It orders 49 of 53 clearly different pairs of molecules' rates rightly, but its differences are about as far off as the measured ones are large. Against 19 etch rates of Si, Ge and their compounds, each taken as one site's barrier, it's 27 kJ/mol (30%) off, and orders only 16 of 21 clear pairs rightly, so it doesn't predict selectivities. Its 22 activation energies are 30 kJ/mol (51%) too low on average. No molecule tested an oxidation, fluoride's attack on Si, or any bond of Si or Ge but Si–O, and nothing tested HfO₂, ZrO₂, a low-k film or any III–V compound but AlN. For metals, ωB97M-V's barriers are 15 kJ/mol (29%) too low on average for eight exchanges on dissolved Al and Ga. Against nine etch rates of metals' oxides they are 44 (54%) too low, and order only 8 of 14 clear pairs rightly. In our own tests, three new searches in place of the one, with an earlier and less thorough way of following them up, moved 102 barriers by 4 kJ/mol (6%) on average, 13 of them by over 10, and by at most 26. Converging and vibrating the structures again in a triple-zeta basis on every atom moved 21 smaller cases' barriers by 1.2 kJ/mol (1.4%) on average, and by at most 4. The forces leave out the grid's response. Adding it, on a finer grid, moved 34 structures' free energies by 0.3 kJ/mol on average (0.4% of a typical barrier), and by at most 3.", "separate_reactants": {"about": "The zero of every level is the cluster alone at 1 mol/L, and the etchant together with its waters at 1 mol/L, each in the continuum. Its metal has taken up no more water there, so the other levels include any that it then binds. The etchant's waters are arranged as in a further search, for forms with fewer hydrogen bonds, whose softer vibrations lower the free energy. ", "cluster": {"centre": "Sn6", "centre's_charge": 2.15, "centre's_neighbours": [{"atoms": "Sn6–N5", "group": "NH(Sn), which leaves", "length_ang": 1.978, "bond_order": 0.9, "charge": -1.14, "hydrogen_bonds_accepted": 0}, {"atoms": "Sn6–F7", "group": "F", "length_ang": 1.948, "bond_order": 0.57, "charge": -0.62, "hydrogen_bonds_accepted": 0, "angle_from_the_leaving_atom": 121}, {"atoms": "Sn6–F8", "group": "F", "length_ang": 1.943, "bond_order": 0.58, "charge": -0.61, "hydrogen_bonds_accepted": 0, "angle_from_the_leaving_atom": 115}, {"atoms": "Sn6–F9", "group": "F", "length_ang": 1.943, "bond_order": 0.58, "charge": -0.62, "hydrogen_bonds_accepted": 0, "angle_from_the_leaving_atom": 114}], "highest_filled_eV": -10.804, "lowest_empty_eV": -0.863}, "etchant_with_its_waters": {"molecules": "HF₂⁻ + 3 H₂O", "highest_filled_eV": -11.33, "imaginary_modes_counted_as_real_per_cm": ["52i"]}}, "mechanism": "binding first: the metal takes a new group, beside its waters or in place of one, and the bond breaks afterwards", "lowest_path_found": [{"point": "the reactants' complex", "molecules": "Sn₂H₁₀NO₆F₃ + F⁻ + HF", "free_energy_at_25_C_kJ_per_mol": {"ωB97M-V": -150.3, "PBE0-D3(BJ)": -143.1, "r²SCAN-D4": -173.4, "LC-ωPBE-D3(BJ)": -149.2, "ωB97M-V in C-PCM": -177.8}, "energy_without_thermal_terms_by_ωB97M-V_kJ_per_mol": -251.7, "centre": "Sn6", "centre's_charge": 2.05, "centre's_neighbours": [{"atoms": "Sn6–N5", "group": "NH₂(Sn), which leaves", "length_ang": 2.202, "bond_order": 0.44, "charge": -0.96, "hydrogen_bonds_accepted": 0}, {"atoms": "Sn6–F7", "group": "F", "length_ang": 2.0, "bond_order": 0.48, "charge": -0.67, "hydrogen_bonds_accepted": 0, "angle_from_the_leaving_atom": 177}, {"atoms": "Sn6–F8", "group": "F", "length_ang": 2.002, "bond_order": 0.47, "charge": -0.68, "hydrogen_bonds_accepted": 0, "angle_from_the_leaving_atom": 89}, {"atoms": "Sn6–F9", "group": "F", "length_ang": 2.006, "bond_order": 0.47, "charge": -0.68, "hydrogen_bonds_accepted": 0, "angle_from_the_leaving_atom": 90}, {"atoms": "Sn6–O13", "group": "OH", "length_ang": 2.028, "bond_order": 0.57, "charge": -0.93, "hydrogen_bonds_accepted": 1, "angle_from_the_leaving_atom": 87}, {"atoms": "Sn6–O14", "group": "OH₂", "length_ang": 2.176, "bond_order": 0.36, "charge": -0.75, "hydrogen_bonds_accepted": 0, "angle_from_the_leaving_atom": 88}]}, {"point": "saddle 1", "what": "Between the two ends of its descents, Sn6–F10 forms and H16 moves from F10 to O3.", "unstable_mode_per_cm": "69i", "that_mode_mostly_changes": ["Sn6–F10"], "free_energy_at_25_C_kJ_per_mol": {"ωB97M-V": -118.8, "PBE0-D3(BJ)": -108.7, "r²SCAN-D4": -143.8, "LC-ωPBE-D3(BJ)": -113.9, "ωB97M-V in C-PCM": -143.1}, "energy_without_thermal_terms_by_ωB97M-V_kJ_per_mol": -218.1, "centre": "Sn6", "centre's_charge": 2.06, "centre's_neighbours": [{"atoms": "Sn6–N5", "group": "NH₂(Sn), which leaves", "length_ang": 2.114, "bond_order": 0.58, "charge": -0.95, "hydrogen_bonds_accepted": 0}, {"atoms": "Sn6–F7", "group": "F", "length_ang": 2.045, "bond_order": 0.41, "charge": -0.65, "hydrogen_bonds_accepted": 1, "angle_from_the_leaving_atom": 87}, {"atoms": "Sn6–F8", "group": "F", "length_ang": 1.969, "bond_order": 0.54, "charge": -0.65, "hydrogen_bonds_accepted": 0, "angle_from_the_leaving_atom": 115}, {"atoms": "Sn6–F9", "group": "F", "length_ang": 2.008, "bond_order": 0.47, "charge": -0.68, "hydrogen_bonds_accepted": 0, "angle_from_the_leaving_atom": 90}, {"atoms": "Sn6–F10", "group": "FH", "length_ang": 3.065, "bond_order": 0.05, "charge": -0.6, "hydrogen_bonds_accepted": 1, "angle_from_the_leaving_atom": 75}, {"atoms": "Sn6–O14", "group": "OH", "length_ang": 1.977, "bond_order": 0.71, "charge": -0.92, "hydrogen_bonds_accepted": 0, "angle_from_the_leaving_atom": 133}], "other_changing_bonds": [{"atoms": "O3–H16", "length_ang": 1.298, "bond_order": 0.34}, {"atoms": "F10–H16", "length_ang": 1.07, "bond_order": 0.48}]}, {"point": "intermediate 1", "what": "an intermediate with the bond whole, and a new group other than water on the metal", "molecules": "Sn₂H₁₁NO₆F₄ + F⁻", "free_energy_at_25_C_kJ_per_mol": {"ωB97M-V": -196.6, "PBE0-D3(BJ)": -183.3, "r²SCAN-D4": -222.3, "LC-ωPBE-D3(BJ)": -192.9, "ωB97M-V in C-PCM": -223.2}, "energy_without_thermal_terms_by_ωB97M-V_kJ_per_mol": -303.5, "centre": "Sn6", "centre's_charge": 2.07, "centre's_neighbours": [{"atoms": "Sn6–N5", "group": "NH₂(Sn), which leaves", "length_ang": 2.185, "bond_order": 0.47, "charge": -0.95, "hydrogen_bonds_accepted": 0}, {"atoms": "Sn6–F7", "group": "F", "length_ang": 2.044, "bond_order": 0.4, "charge": -0.64, "hydrogen_bonds_accepted": 1, "angle_from_the_leaving_atom": 89}, {"atoms": "Sn6–F8", "group": "F", "length_ang": 2.002, "bond_order": 0.48, "charge": -0.68, "hydrogen_bonds_accepted": 0, "angle_from_the_leaving_atom": 176}, {"atoms": "Sn6–F9", "group": "F", "length_ang": 2.01, "bond_order": 0.47, "charge": -0.68, "hydrogen_bonds_accepted": 0, "angle_from_the_leaving_atom": 87}, {"atoms": "Sn6–F10", "group": "F", "length_ang": 2.012, "bond_order": 0.46, "charge": -0.69, "hydrogen_bonds_accepted": 0, "angle_from_the_leaving_atom": 90}, {"atoms": "Sn6–O14", "group": "OH", "length_ang": 2.057, "bond_order": 0.51, "charge": -0.88, "hydrogen_bonds_accepted": 1, "angle_from_the_leaving_atom": 93}]}, {"point": "saddle 2", "what": "Between the two ends of its descents, Sn6–F10 forms, Sn6–O14 breaks and H20 moves from F10 to O12.", "unstable_mode_per_cm": "133i", "that_mode_mostly_changes": ["Sn6–F10", "F10–H20"], "free_energy_at_25_C_kJ_per_mol": {"ωB97M-V": -134.8, "PBE0-D3(BJ)": -107.5, "r²SCAN-D4": -156.6, "LC-ωPBE-D3(BJ)": -119.4, "ωB97M-V in C-PCM": -157.9}, "energy_without_thermal_terms_by_ωB97M-V_kJ_per_mol": -248.2, "centre": "Sn6", "centre's_charge": 2.06, "centre's_neighbours": [{"atoms": "Sn6–N5", "group": "NH₂(Sn), which leaves", "length_ang": 2.152, "bond_order": 0.53, "charge": -0.93, "hydrogen_bonds_accepted": 0}, {"atoms": "Sn6–F7", "group": "F", "length_ang": 1.995, "bond_order": 0.5, "charge": -0.66, "hydrogen_bonds_accepted": 0, "angle_from_the_leaving_atom": 126}, {"atoms": "Sn6–F8", "group": "F", "length_ang": 2.02, "bond_order": 0.46, "charge": -0.69, "hydrogen_bonds_accepted": 0, "angle_from_the_leaving_atom": 147}, {"atoms": "Sn6–F9", "group": "F", "length_ang": 2.029, "bond_order": 0.42, "charge": -0.62, "hydrogen_bonds_accepted": 1, "angle_from_the_leaving_atom": 102}, {"atoms": "Sn6–F10", "group": "F", "length_ang": 2.503, "bond_order": 0.17, "charge": -0.68, "hydrogen_bonds_accepted": 1, "angle_from_the_leaving_atom": 68}, {"atoms": "Sn6–F11", "group": "F", "length_ang": 2.023, "bond_order": 0.45, "charge": -0.69, "hydrogen_bonds_accepted": 0, "angle_from_the_leaving_atom": 83}, {"atoms": "Sn6–O14", "group": "OH₂", "length_ang": 2.323, "bond_order": 0.26, "charge": -0.74, "hydrogen_bonds_accepted": 0, "angle_from_the_leaving_atom": 75}], "other_changing_bonds": [{"atoms": "F10–H20", "length_ang": 1.303, "bond_order": 0.28}, {"atoms": "O12–H20", "length_ang": 1.089, "bond_order": 0.56}]}, {"point": "intermediate 2", "what": "an intermediate with the bond whole, and a new group other than water on the metal", "molecules": "Sn₂H₉NO₅F₅⁻ + H₂O", "free_energy_at_25_C_kJ_per_mol": {"ωB97M-V": -222.5, "PBE0-D3(BJ)": -201.7, "r²SCAN-D4": -241.9, "LC-ωPBE-D3(BJ)": -212.1, "ωB97M-V in C-PCM": -245.7}, "energy_without_thermal_terms_by_ωB97M-V_kJ_per_mol": -330.9, "centre": "Sn6", "centre's_charge": 2.1, "centre's_neighbours": [{"atoms": "Sn6–N5", "group": "NH₂(Sn), which leaves", "length_ang": 2.155, "bond_order": 0.51, "charge": -0.96, "hydrogen_bonds_accepted": 0}, {"atoms": "Sn6–F7", "group": "F", "length_ang": 2.037, "bond_order": 0.41, "charge": -0.64, "hydrogen_bonds_accepted": 1, "angle_from_the_leaving_atom": 91}, {"atoms": "Sn6–F8", "group": "F", "length_ang": 2.04, "bond_order": 0.41, "charge": -0.64, "hydrogen_bonds_accepted": 1, "angle_from_the_leaving_atom": 90}, {"atoms": "Sn6–F9", "group": "F", "length_ang": 1.991, "bond_order": 0.49, "charge": -0.67, "hydrogen_bonds_accepted": 0, "angle_from_the_leaving_atom": 178}, {"atoms": "Sn6–F10", "group": "F", "length_ang": 2.003, "bond_order": 0.47, "charge": -0.68, "hydrogen_bonds_accepted": 0, "angle_from_the_leaving_atom": 91}, {"atoms": "Sn6–F11", "group": "F", "length_ang": 2.003, "bond_order": 0.47, "charge": -0.68, "hydrogen_bonds_accepted": 0, "angle_from_the_leaving_atom": 91}], "imaginary_modes_counted_as_real_per_cm": ["8i"]}, {"point": "saddle 3", "what": "Between the two ends of its descents, Sn6–O14 forms, Sn6–N5 breaks and H16 moves from O14 to O3.", "unstable_mode_per_cm": "83i", "that_mode_mostly_changes": ["N5–Sn6"], "free_energy_at_25_C_kJ_per_mol": {"ωB97M-V": -113.3, "PBE0-D3(BJ)": -83.8, "r²SCAN-D4": -131.5, "LC-ωPBE-D3(BJ)": -95.2, "ωB97M-V in C-PCM": -140.3}, "energy_without_thermal_terms_by_ωB97M-V_kJ_per_mol": -217.6, "centre": "Sn6", "centre's_charge": 2.1, "centre's_neighbours": [{"atoms": "Sn6–N5", "group": "NH₂(Sn), which leaves", "length_ang": 2.95, "bond_order": 0.12, "charge": -0.98, "hydrogen_bonds_accepted": 0}, {"atoms": "Sn6–F7", "group": "F", "length_ang": 2.019, "bond_order": 0.46, "charge": -0.69, "hydrogen_bonds_accepted": 0, "angle_from_the_leaving_atom": 136}, {"atoms": "Sn6–F8", "group": "F", "length_ang": 1.986, "bond_order": 0.49, "charge": -0.66, "hydrogen_bonds_accepted": 0, "angle_from_the_leaving_atom": 68}, {"atoms": "Sn6–F9", "group": "F", "length_ang": 2.039, "bond_order": 0.42, "charge": -0.62, "hydrogen_bonds_accepted": 1, "angle_from_the_leaving_atom": 64}, {"atoms": "Sn6–F10", "group": "F", "length_ang": 2.007, "bond_order": 0.47, "charge": -0.68, "hydrogen_bonds_accepted": 0, "angle_from_the_leaving_atom": 112}, {"atoms": "Sn6–F11", "group": "F", "length_ang": 2.028, "bond_order": 0.44, "charge": -0.7, "hydrogen_bonds_accepted": 0, "angle_from_the_leaving_atom": 131}, {"atoms": "Sn6–O14", "group": "OH₂", "length_ang": 2.17, "bond_order": 0.37, "charge": -0.73, "hydrogen_bonds_accepted": 0, "angle_from_the_leaving_atom": 64}], "other_changing_bonds": [{"atoms": "O3–H16", "length_ang": 1.468, "bond_order": 0.22}, {"atoms": "O14–H16", "length_ang": 1.048, "bond_order": 0.61}]}, {"point": "the products' complex", "molecules": "SnH₁₀NO₅⁺ + SnHOF₅²⁻", "free_energy_at_25_C_kJ_per_mol": {"ωB97M-V": -244.4, "PBE0-D3(BJ)": -220.3, "r²SCAN-D4": -265.9, "LC-ωPBE-D3(BJ)": -235.4, "ωB97M-V in C-PCM": -271.1}, "energy_without_thermal_terms_by_ωB97M-V_kJ_per_mol": -349.2, "centre": "Sn6", "centre's_charge": 2.11, "centre's_neighbours": [{"atoms": "Sn6–N5", "group": "NH₃(Sn), which leaves", "length_ang": 6.447, "bond_order": 0, "charge": -0.79, "hydrogen_bonds_accepted": 0}, {"atoms": "Sn6–F7", "group": "F", "length_ang": 2.045, "bond_order": 0.4, "charge": -0.64, "hydrogen_bonds_accepted": 1}, {"atoms": "Sn6–F8", "group": "F", "length_ang": 2.006, "bond_order": 0.47, "charge": -0.69, "hydrogen_bonds_accepted": 0}, {"atoms": "Sn6–F9", "group": "F", "length_ang": 1.999, "bond_order": 0.48, "charge": -0.68, "hydrogen_bonds_accepted": 0}, {"atoms": "Sn6–F10", "group": "F", "length_ang": 2.02, "bond_order": 0.43, "charge": -0.65, "hydrogen_bonds_accepted": 1}, {"atoms": "Sn6–F11", "group": "F", "length_ang": 2.004, "bond_order": 0.47, "charge": -0.69, "hydrogen_bonds_accepted": 0}, {"atoms": "Sn6–O14", "group": "OH", "length_ang": 2.042, "bond_order": 0.53, "charge": -0.88, "hydrogen_bonds_accepted": 1}]}], "barrier": {"at_25_C_kJ_per_mol": {"ωB97M-V": 109.2, "PBE0-D3(BJ)": 117.9, "r²SCAN-D4": 110.4, "LC-ωPBE-D3(BJ)": 116.9, "ωB97M-V in C-PCM": 105.5}, "range_over_the_methods_kJ_per_mol": 12.4, "that_range_as_percent_of_ωB97M-V's_barrier": 11, "by_ωB97M-V_it_runs": "from intermediate 2 to saddle 3", "its_parts_by_ωB97M-V_kJ_per_mol": {"energy_in_a_vacuum": 183.8, "the_continuum": -70.6, "zero_point_energy": -6.2, "thermal_enthalpy": -0.5, "minus_T_times_entropy": 2.6}, "the_same_rise_by_the_structures'_B3LYP-D4_kJ_per_mol": 115.3}, "rates": [{"celsius": 25, "barrier_by_ωB97M-V_kJ_per_mol": 109.2, "log10_of_the_rate_per_second_with_1_mol_per_L_of_etchant": {"ωB97M-V": -6.3, "PBE0-D3(BJ)": -7.9, "r²SCAN-D4": -6.5, "LC-ωPBE-D3(BJ)": -7.7, "ωB97M-V in C-PCM": -5.7}}, {"celsius": 80, "barrier_by_ωB97M-V_kJ_per_mol": 109.5, "log10_of_the_rate_per_second_with_1_mol_per_L_of_etchant": {"ωB97M-V": -3.3, "PBE0-D3(BJ)": -4.6, "r²SCAN-D4": -3.5, "LC-ωPBE-D3(BJ)": -4.5, "ωB97M-V in C-PCM": -2.8}}], "another_path": {"mechanism": "binding first: the metal takes a new group, beside its waters or in place of one, and the bond breaks afterwards", "points": ["the reactants' complex", "saddle 1", "intermediate 1", {"point": "saddle 4", "what": "Between the two ends of its descents, Sn6–F10 forms, Sn6–N5 breaks and H17 moves from F10 to O4.", "unstable_mode_per_cm": "69i", "that_mode_mostly_changes": ["N5–Sn6"], "free_energy_at_25_C_kJ_per_mol": {"ωB97M-V": -103.6, "PBE0-D3(BJ)": -73.6, "r²SCAN-D4": -121.2, "LC-ωPBE-D3(BJ)": -85.2, "ωB97M-V in C-PCM": -126.2}, "energy_without_thermal_terms_by_ωB97M-V_kJ_per_mol": -209.2, "centre": "Sn6", "centre's_charge": 2.08, "centre's_neighbours": [{"atoms": "Sn6–N5", "group": "NH₂(Sn), which leaves", "length_ang": 2.926, "bond_order": 0.12, "charge": -0.97, "hydrogen_bonds_accepted": 0}, {"atoms": "Sn6–F7", "group": "F", "length_ang": 2.044, "bond_order": 0.43, "charge": -0.71, "hydrogen_bonds_accepted": 0, "angle_from_the_leaving_atom": 140}, {"atoms": "Sn6–F8", "group": "F", "length_ang": 2.032, "bond_order": 0.44, "charge": -0.69, "hydrogen_bonds_accepted": 0, "angle_from_the_leaving_atom": 63}, {"atoms": "Sn6–F9", "group": "F", "length_ang": 1.996, "bond_order": 0.48, "charge": -0.67, "hydrogen_bonds_accepted": 0, "angle_from_the_leaving_atom": 79}, {"atoms": "Sn6–F10", "group": "F", "length_ang": 2.094, "bond_order": 0.36, "charge": -0.64, "hydrogen_bonds_accepted": 1, "angle_from_the_leaving_atom": 64}, {"atoms": "Sn6–F11", "group": "F", "length_ang": 2.046, "bond_order": 0.43, "charge": -0.71, "hydrogen_bonds_accepted": 0, "angle_from_the_leaving_atom": 140}, {"atoms": "Sn6–O14", "group": "OH", "length_ang": 2.05, "bond_order": 0.52, "charge": -0.88, "hydrogen_bonds_accepted": 1, "angle_from_the_leaving_atom": 91}]}, "the products' complex"], "barrier_at_25_C_kJ_per_mol": {"ωB97M-V": 118.9, "PBE0-D3(BJ)": 128.1, "r²SCAN-D4": 120.6, "LC-ωPBE-D3(BJ)": 126.9, "ωB97M-V in C-PCM": 119.5}}, "net_reaction": {"about": "That bond's reaction with the neutral reagent, between separate molecules in the continuum with no explicit water, each at 1 mol/L but for water, which is pure. Against eight measured equilibria, ωB97M-V's net reactions are 28 kJ/mol (109%) too favourable for the four in which HF replaces a borate's OH, and 6 (47%) off on average for the rest. Against the NBS tables (Wagman et al., J. Phys. Chem. Ref. Data 11, Suppl. 2, 1982), ωB97M-V in SMD hydrates a lone HF 14 kJ/mol (43%) too weakly, and a water 4 kJ/mol (16%) too strongly, which by itself makes the side with HF too high.", "smiles": "F + [OH][Sn]([OH])([OH])[NH][Sn]([F])([F])[F] >> [F][Sn]([F])([F])[F] + [NH2][Sn]([OH])([OH])[OH]", "free_energy_at_25_C_kJ_per_mol": {"ωB97M-V": -6.5, "PBE0-D3(BJ)": -4.3, "r²SCAN-D4": -13.3, "LC-ωPBE-D3(BJ)": -5.1, "CCSD(T)": -1.8, "ωB97M-V in C-PCM": -3.3}, "energy_without_thermal_terms_by_ωB97M-V_kJ_per_mol": 4.7}, "starts_in_the_search": 9531, "series": ["MF₃–NHM(OH)₃, in which what changes is the element M", "SnF₃–NHSn(OH)₃ with each etchant"], "structures_ang": {"the separate cluster": ["O 1.483 -2.044 1.238", "Sn 0.034 -0.720 0.980", "O -0.537 -0.207 2.809", "O -1.478 -1.328 -0.150", "N 0.792 0.817 -0.112", "Sn 0.210 1.425 -1.902", "F 0.390 0.282 -3.469", "F 1.083 3.043 -2.533", "F -1.678 1.873 -1.998", "H 1.307 -2.628 1.995", "H -1.299 0.397 2.785", "H -2.107 -1.884 0.339", "H 1.798 0.973 0.018"], "the reactants' complex": ["O 0.450 0.668 2.277", "Sn -0.700 1.106 0.630", "O -1.816 1.604 -1.158", "O 0.797 2.016 -0.354", "N -0.829 -0.938 0.056", "Sn 0.984 -1.839 -0.811", "F 2.635 -2.581 -1.661", "F -0.113 -2.530 -2.336", "F 0.637 -3.537 0.200", "F -0.882 0.670 -3.172", "F -0.563 -0.168 4.297", "O -2.143 2.042 1.615", "O 2.002 -0.970 0.713", "O 1.206 -0.062 -2.047", "H -0.136 0.171 3.432", "H -1.436 1.192 -2.073", "H 1.541 2.179 0.250", "H -1.072 -1.488 0.889", "H -1.604 -1.062 -0.605", "H -1.985 1.998 2.573", "H 2.947 -0.863 0.525", "H -2.766 1.405 -1.112", "H 1.162 0.069 1.943", "H 1.325 0.747 -1.479", "H 0.360 0.173 -2.591"], "saddle 1": ["O -0.119 2.622 -1.445", "Sn 0.401 0.758 -0.859", "O -1.542 0.148 -1.272", "O 1.008 0.183 -2.883", "N -0.098 1.053 1.274", "Sn -0.513 -0.465 2.684", "F 1.206 -1.370 2.048", "F 0.384 -0.244 4.423", "F -2.051 0.617 3.388", "F -2.728 -0.727 0.581", "F 1.762 -2.108 -2.595", "O 0.647 -1.385 -0.516", "O 2.337 1.076 -0.378", "O -1.493 -2.179 2.586", "H 0.655 3.207 -1.450", "H -2.213 -0.337 -0.272", "H 0.294 0.251 -3.539", "H -2.194 -2.052 1.917", "H 0.700 1.576 1.660", "H 1.166 -1.822 -1.290", "H 1.074 -1.581 0.351", "H -0.890 1.707 1.301", "H 2.908 1.011 -1.160", "H -2.058 0.872 -1.662", "H 1.354 -0.811 -2.891"], "intermediate 1": ["O -1.439 -2.284 -1.673", "Sn -0.366 -1.231 -0.334", "O -1.670 0.486 -0.718", "O 0.910 -0.501 -1.922", "N 0.683 0.012 1.084", "Sn 1.526 1.998 0.738", "F -0.230 2.566 -0.141", "F 2.208 3.869 0.535", "F 0.762 2.523 2.521", "F 3.249 1.424 1.603", "F -3.481 0.076 0.934", "O -1.802 -1.631 1.272", "O 0.837 -2.770 0.161", "O 2.188 1.498 -1.144", "H -2.152 -1.748 -2.053", "H -2.483 0.441 -0.093", "H 0.445 -0.315 -2.755", "H 3.149 1.368 -1.173", "H 1.459 -0.563 1.432", "H -2.608 -0.949 1.210", "H -2.171 -2.530 1.233", "H 0.053 0.118 1.889", "H 0.656 -3.547 -0.392", "H -1.209 1.351 -0.542", "H 1.485 0.342 -1.673"], "saddle 2": ["O -1.886 2.552 -1.074", "Sn -0.682 1.372 0.049", "O -0.348 2.679 1.565", "O -0.923 0.078 -1.798", "N 0.778 0.062 1.020", "Sn 1.414 -1.876 0.334", "F 3.262 -2.388 -0.215", "F 1.089 -3.870 0.345", "F 0.599 -1.961 -1.522", "F 2.455 -0.019 -0.983", "F 2.039 -2.073 2.248", "O 1.084 1.930 -1.084", "O -2.077 0.131 0.908", "O -0.782 -2.161 1.037", "H -2.156 3.337 -0.572", "H -2.931 0.162 0.448", "H -0.359 -0.745 -1.795", "H -1.395 -1.365 0.952", "H 0.418 -0.095 1.968", "H 1.750 1.070 -1.113", "H 0.893 2.200 -1.997", "H 1.633 0.612 1.145", "H -1.840 -0.228 -1.905", "H -0.815 3.516 1.420", "H -1.220 -2.918 0.619"], "intermediate 2": ["O -2.861 0.322 0.667", "Sn -0.850 0.458 0.878", "O -0.601 -1.547 -0.028", "O -0.796 2.376 1.523", "N -0.566 1.236 -1.150", "Sn 0.931 0.768 -2.629", "F 0.790 -1.214 -2.181", "F 2.394 0.920 -1.215", "F 2.338 0.301 -3.958", "F -0.487 0.549 -4.026", "F 1.158 2.713 -3.051", "O 1.384 0.358 1.080", "O -0.690 -0.469 2.696", "O 0.402 -2.850 2.064", "H -3.119 -0.567 0.374", "H -0.159 -2.167 0.622", "H -0.677 2.410 2.485", "H 0.077 -2.020 2.502", "H -1.467 1.067 -1.613", "H 1.880 0.570 0.239", "H 1.697 -0.516 1.370", "H -0.522 2.255 -1.027", "H -1.573 -0.589 3.083", "H -0.048 -1.536 -0.856", "H 1.367 -2.829 2.150"], "saddle 3": ["O 0.729 0.394 3.114", "Sn 0.252 -0.605 1.406", "O -1.695 0.090 1.216", "O -0.062 -1.904 -0.459", "N 0.947 0.783 0.051", "Sn -0.604 1.444 -2.369", "F -0.270 1.386 -4.360", "F 0.981 2.624 -2.160", "F 0.429 -0.313 -2.428", "F -2.214 0.263 -2.563", "F -1.725 3.072 -2.821", "O 2.391 -1.598 1.323", "O -0.187 -2.317 2.387", "O -1.518 1.948 -0.467", "H 0.390 -0.068 3.897", "H -1.648 1.164 0.217", "H 0.495 -2.698 -0.497", "H -2.391 2.342 -0.634", "H 1.135 1.667 0.529", "H 3.124 -0.976 1.468", "H 2.499 -2.293 1.994", "H 1.829 0.486 -0.371", "H -0.700 -2.921 1.829", "H -2.331 -0.601 0.974", "H 0.144 -1.367 -1.275"], "the products' complex": ["O -0.929 2.137 2.496", "Sn -0.199 1.525 0.703", "O 0.795 -0.197 1.621", "O 1.506 2.595 0.885", "N -0.997 3.238 -0.457", "Sn -0.008 -3.109 -1.005", "F 0.028 -1.431 -2.172", "F 1.462 -3.898 -2.119", "F -1.372 -3.839 -2.271", "F -1.486 -2.260 0.079", "F -0.158 -4.777 0.096", "O 0.755 0.839 -1.206", "O -1.797 0.466 0.102", "O 1.329 -2.272 0.291", "H -1.789 1.722 2.670", "H 1.003 -1.039 1.045", "H 2.124 2.158 1.491", "H -1.643 -0.503 0.127", "H -2.021 3.268 -0.418", "H 0.478 -0.052 -1.569", "H 1.727 0.852 -1.189", "H -0.648 4.132 -0.098", "H -0.732 3.181 -1.446", "H 0.350 -0.508 2.426", "H 2.223 -2.229 -0.083"], "saddle 4": ["O 1.818 -2.301 1.302", "Sn 0.263 -1.057 1.001", "O 0.220 -1.597 -1.113", "O 1.934 0.312 0.420", "N -0.843 0.648 0.782", "Sn -0.978 1.940 -1.840", "F 0.040 3.299 -2.978", "F -2.458 0.633 -1.361", "F -1.778 3.343 -0.669", "F 0.806 2.217 -0.779", "F -2.334 2.324 -3.323", "O 0.715 -0.411 3.178", "O -1.239 -2.344 1.464", "O -0.079 0.323 -2.724", "H 1.502 -3.154 1.639", "H 0.092 -0.816 -1.791", "H 1.554 1.086 -0.108", "H 0.798 0.560 -3.067", "H -1.833 0.444 0.927", "H 1.125 -1.104 3.724", "H -0.053 -0.090 3.682", "H -0.564 1.348 1.474", "H -0.918 -3.252 1.581", "H -0.446 -2.272 -1.325", "H 2.657 -0.078 -0.097"]}, "run_times": ["search by a learned potential (OrbMol-v2) plus a model of solvation (25 atoms): 772 s on 32 vCPUs (AMD EPYC).", "convergence of saddles, with the descents to their ends, by B3LYP-D4 in C-PCM water, in PySCF, 6 runs (25 atoms): 763 to 1,930 s each on 16 vCPUs (AMD EPYC, Intel Xeon).", "relaxation of the lowest candidates by B3LYP-D4 in C-PCM water, in PySCF, 5 runs (25 atoms): 323 to 910 s each on 16 vCPUs (AMD EPYC, Intel Xeon).", "search by a learned potential (OrbMol-v2) plus a model of solvation, 5 runs (12 to 25 atoms): 133 to 1,391 s each on 16 vCPUs (AMD EPYC).", "vibrations by B3LYP-D4 in C-PCM water, in PySCF, 8 runs (25 atoms): 467 to 942 s each on 32 vCPUs (AMD EPYC, Intel Xeon).", "def2-TZVPD single points in PySCF, in four functionals in SMD water, and in ωB97M-V also in C-PCM and a vacuum, 10 runs (25 atoms): 594 to 906 s each on 8 vCPUs (AMD EPYC).", "relaxation of the lowest candidates by B3LYP-D4 in C-PCM water, in PySCF (13 atoms): 310 s on 8 vCPUs (AMD EPYC).", "vibrations by B3LYP-D4 in C-PCM water, in PySCF (13 atoms): 198 s on 16 vCPUs (Intel Xeon).", "relaxation of the lowest candidates by B3LYP-D4 in C-PCM water, in PySCF, 7 runs (2 to 12 atoms): 12 to 130 s each on 4 vCPUs (AMD EPYC, Intel Xeon).", "vibrations by B3LYP-D4 in C-PCM water, in PySCF, 6 runs (2 to 12 atoms): 7 to 189 s each on 4 vCPUs (AMD EPYC, Intel Xeon).", "def2-TZVPD single points in PySCF, in four functionals in SMD water, and in ωB97M-V also in C-PCM and a vacuum, 6 runs (2 to 13 atoms): 11 to 374 s each on 4 vCPUs (AMD EPYC, Intel Xeon).", "search by a learned potential (OrbMol-v2) plus a model of solvation, 3 runs (2 to 10 atoms): 11 to 267 s each on 4 vCPUs (AMD EPYC)."]}